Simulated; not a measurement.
{"formula": "Ni2SiO4", "space_group": "Pnma", "property": "Bader charges", "method": {"name": "r²SCAN+U (U = 2.4 eV on Ni), with Bader's analysis of the density", "program": "our DFT code", "known_error": "In our tests on over 100 crystals, our DFT code's and VASP's mean charges of an element differed by 0.01 e in the median, and by about 0.3 e at most, in perchlorates, where our DFT code's match a calculation with all the electrons."}, "notes": ["Sites are numbered by element in the order of the structure's list, and are given only where an element's atoms differ by 0.05 e or more.", "A Bader charge is not an oxidation state: in a salt it's usually smaller, and in an alloy it also counts how the atoms share the space.", "Our own script averages the atoms' charges, and gives any maximum of the density on a bond between two like atoms of a non-metal or metalloid to those atoms.", "The remaining notes are on the crystal's structure and ground state.", "In our tests on oxides of divalent Mn or Ni, the gap in r²SCAN with a U was mostly too narrow, by up to 1.8 eV.", "r²SCAN+U can choose the wrong magnetic order, or give one to a crystal that really has none."], "structure": {"cell": {"a": 10.139, "b": 5.92, "c": 4.735}, "sites": [["Ni", "4a", 0, 0, 0], ["Ni", "4c", 0.2268, 0.25, 0.4928], ["Si", "4c", 0.4058, 0.25, 0.9267], ["O", "4c", 0.055, 0.25, 0.7171], ["O", "4c", 0.4065, 0.25, 0.2683], ["O", "8d", 0.163, 0.5301, 0.2744]], "relaxed_in": "r²SCAN+U (U = 2.4 eV on Ni)", "starting_structure": "a measured one from the Crystallography Open Database"}, "values": {"mean_charges_e": {"Ni": 1.36, "Si": 3.29, "O": -1.5}, "charges_of_unlike_sites_e": {"Ni1": 1.33, "Ni2": 1.38}, "mean_basin_volumes_Å3": {"Ni": 9.0, "Si": 2.9, "O": 12.5}}, "ground_state": {"method": "r²SCAN+U", "program": "our DFT code", "energy_above_hull_meV_per_atom": 0, "magnetic_order": "antiferromagnetic"}, "run_times": {"this_property": ["Our DFT code, r²SCAN+U single point with Bader charges (56 atoms, 72 k-points, spin-polarised): 2.1 min on 16 vCPUs (AMD EPYC)."]}}